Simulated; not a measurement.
{"formula": "CaZr4O9", "space_group": "C2/m", "property": "Seebeck coefficient against doping and temperature", "of": {"carriers": "holes"}, "method": {"name": "Boltzmann equation at a constant relaxation time, on HSE06's bands with spin–orbit coupling, as our own script fitted them to its levels and r²SCAN's", "program": "The DFT code and BoltzTraP2 26.3.1", "known_error": "In our only tests with gaps over 1 eV in r²SCAN, on three oxides and TiCoSb, whose gaps reach 2.2 eV, it fell short of all 14 measured coefficients, typically by a third. Our checks add no k-points between the lines that a note describes, so a value can occasionally be off by several times what they show, above all where many bands cross near an edge, as in a supercell."}, "notes": ["Each mass is that of one parabolic band with as many holes and the same conductivity or Seebeck coefficient.", "While one sign of carrier conducts, the coefficient depends on how the relaxation time changes with energy, and not on its length. The second set of values has scattering in proportion to the density of states, which in doped crystals missed measurements by more, nearly always falling short, and sometimes had the wrong sign.", "Doping only moves the Fermi level in the static crystal's bands, which is crude at 10²¹ per cm³. Phonon drag and polarons are left out, and whether the crystal can be so doped or so heated isn't calculated.", "The remaining notes are on the crystal's structure and ground state.", "The gap in r²SCAN is typically 20 to 30% too narrow, by our tests."], "caution": "Some of these results are doubtful; see the notes after them.", "values": {"net_doping_per_cm3": [1e+18, 1e+19, 1e+20, 1e+21], "seebeck_coefficient_microvolt_per_K": {"300 K": [580, 383, 193, 93], "600 K": [726, 528, 335, 176], "900 K": [808, 609, 413, 231]}, "seebeck_coefficient_with_scattering_by_density_of_states_microvolt_per_K": {"300 K": [534, 335, 136, -20], "600 K": [637, 439, 243, 75], "900 K": [712, 514, 317, 140]}, "seebeck_coefficient_by_axis_microvolt_per_K": {"best conducting": {"300 K": [557, 359, 165, 119], "600 K": [751, 553, 359, 188], "900 K": [814, 616, 419, 230]}, "second": {"300 K": [607, 409, 223, 40], "600 K": [687, 489, 295, 146], "900 K": [783, 585, 390, 218]}, "third": {"300 K": [null, null, null, null], "600 K": [null, null, null, null], "900 K": [null, null, null, null]}}, "conductivity_over_relaxation_time_1e18_per_ohm_m_s": {"300 K": [0.0065, 0.064, 0.56, 2.5], "600 K": [0.003, 0.03, 0.29, 2.2], "900 K": [0.0022, 0.022, 0.22, 1.9]}, "conductivity_over_relaxation_time_by_axis_1e18_per_ohm_m_s": {"best conducting": {"300 K": [0.011, 0.11, 0.9, 4.5], "600 K": [0.0049, 0.049, 0.48, 4.1], "900 K": [0.0039, 0.038, 0.38, 3.5]}, "second": {"300 K": [0.0083, 0.082, 0.75, 2.6], "600 K": [0.0039, 0.039, 0.36, 2.2], "900 K": [0.0024, 0.024, 0.24, 1.9]}, "third": {"300 K": [null, null, null, null], "600 K": [null, null, null, null], "900 K": [null, null, null, null]}}, "fermi_level_below_the_valence_band_top_eV": {"300 K": [-0.13, -0.07, 0.0, 0.08], "600 K": [-0.33, -0.21, -0.09, 0.05], "900 K": [-0.56, -0.38, -0.2, 0.0]}, "conductivity_mass_in_electron_masses": {"300 K": [4.3, 4.4, 5.1, 11], "600 K": [9.3, 9.3, 9.7, 13], "900 K": [13, 13, 13, 15]}, "seebeck_mass_in_electron_masses": {"300 K": [2.0, 2.0, 2.0, 3.3], "600 K": [3.0, 3.0, 3.1, 3.9], "900 K": [3.8, 3.8, 3.8, 4.2]}, "highest_power_factor_over_relaxation_time_1e10_W_per_m_K2_s": {"300 K": 2.2, "600 K": 6.9, "900 K": 10}, "doping_at_that_power_factor_per_cm3": {"300 K": 1e+21, "600 K": 1e+21, "900 K": 1e+21}, "seebeck_coefficient_at_that_power_factor_microvolt_per_K": {"300 K": 93, "600 K": 176, "900 K": 231}, "with_a_coefficient_of_at_least_100_microvolt_per_K": {"highest_power_factor_over_relaxation_time_1e10_W_per_m_K2_s": {"300 K": 2.1}, "doping_at_that_power_factor_per_cm3": {"300 K": 1e+20}, "seebeck_coefficient_at_that_power_factor_microvolt_per_K": {"300 K": 179}}, "gap_of_these_bands_eV": 3.46}, "structure": {"cell": {"a": 32.681, "b": 3.473, "c": 6.134, "beta": 92.28}, "sites": [["Ca", "2a", 0, 0, 0], ["Ca", "2d", 0, 0.5, 0.5], ["Zr", "4i", 0.0873, 0, 0.6688], ["Zr", "4i", 0.1919, 0, 0.3962], ["Zr", "4i", 0.2934, 0, 0.1161], ["Zr", "4i", 0.3951, 0, 0.8257], ["O", "4i", 0.0263, 0, 0.6928], ["O", "4i", 0.0727, 0, 0.0606], ["O", "4i", 0.1286, 0, 0.3949], ["O", "4i", 0.182, 0, 0.7578], ["O", "4i", 0.2301, 0, 0.1196], ["O", "4i", 0.2842, 0, 0.4764], ["O", "4i", 0.3314, 0, 0.8397], ["O", "4i", 0.39, 0, 0.1828], ["O", "4i", 0.4318, 0, 0.5612]], "relaxed_in": "r²SCAN", "starting_structure": "a calculated one from the Alexandria database"}, "ground_state": {"method": "r²SCAN", "program": "dft", "energy_above_hull_meV_per_atom": 102, "magnetic_order": "none"}, "notes_on_the_results": {"notes": ["The bands are r²SCAN's, corrected by a fit to HSE06's own levels at 36 k-points. Near the edges the fit misses a point that is left out of it by about 2 meV, on average.", "The bands have a gap of 3.46 eV, against a gap of 2.38 eV in r²SCAN with spin–orbit coupling.", "The sums count the calculated bands' states within 1.2 eV of the band edges, with BoltzTraP2's limit on the Fermi function's argument (fd._FD_XMAX) set to 60. For the second set, our script finds the mean squared velocity at each energy in bins of 0.005 meV, on up to eight randomly shifted k-meshes.", "BoltzTraP2 interpolated the bands from 505 k-points that symmetry leaves distinct, and misses further points near the edges by about 1 meV. The crystal's lattice planes lie up to 16.3 Å apart, so each k-point near a band edge was put on a line of 16 across the zone, at right angles to those planes. As a check, the sums were repeated with lines of half as many, and with a Fourier series that is smoother from one line to the next, each time with other random shifts. That changes the given tables of Seebeck coefficients and conductivities by 3% or less, with a coefficient's size taken as at least 86 μV/K and at most 500. Any that it changes by over 5%, or doesn't give, is null, as is an axis's coefficient wherever its conductivity is. So is any mass or power factor that rests on one, or itself changes by over 10%, or whose best doping isn't settled. The values along an axis are null wherever it conducts under 2% as well as the best, since the fit's errors of a few meV can exceed the bands' own dispersion along it.", "The values without an axis are for grains of all orientations side by side. In so low a symmetry the axes are the conductivity's principal ones, which are found anew at each doping and temperature. It can conduct under 5% as well along the third as it does at best, so the coefficient there is of little use.", "The highest power factor is sought among the dopings of 10¹⁷ to 10²¹ per cm³ that give the coefficient the carriers' own sign, and leave the Fermi level within 0.5 eV of the gap. At 300, 600 and 900 K it is still rising at one of those limits. At 300 K its coefficient is under 100 μV/K in size, so the carriers' own conduction of heat would leave a poor thermoelectric.", "The remaining notes are on the crystal's structure and ground state.", "Another structure of this formula, one from the Materials Project in space group C2/c, lies 98 meV per atom below the crystal."]}, "run_times": {"this_property": ["r²SCAN+SOC single point with band energies, 4 runs (28 atoms, 49 k-points): from 35 s (bands at 6 k-points) to 83 s (bands at 43 k-points) on 16 vCPUs, summing to 3.5 min.", "Gaussian-process model of a hybrid's correction to the bands, 3 runs: 2 s each on 4 vCPUs (AMD EPYC), summing to 6 s.", "HSE06+SOC single point with band energies, 5 runs (28 atoms, 15 k-points, bands at 6 k-points, light settings): 83 s to 4.4 min each on 32 vCPUs (Intel Xeon), summing to 11 min.", "r²SCAN+SOC single point with band energies, 6 runs (28 atoms, 49 k-points, bands at 69 k-points): 55 s to 2.4 min each on 16 vCPUs (Intel Xeon), summing to 8.8 min.", "BoltzTraP2, band interpolation and Boltzmann transport, 3 runs (28 atoms, 17 bands): from 22 s (257 irreducible k-points) to 49 s (505 irreducible k-points) on 4 vCPUs (AMD EPYC), summing to 2.0 min.", "Together these used 9.4 vCPU-hours."]}}